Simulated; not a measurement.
{"formula": "Y2O3", "space_group": "Ia-3", "property": "a dopant's or impurity's charge states, levels and formation energy", "of": {"defect": "Se on O's site"}, "series": ["Guests on O's site in Y2O3 (Ia-3)", "Se on O's site in different crystals"], "results": {"r²SCAN": {"method": {"name": "r²SCAN supercell at one k-point, searched from several starting structures in PBEsol, corrected for its size, and set against HSE06's band edges, with the energies of the states that are stable or nearly so from a larger supercell of 160 atoms", "program": "VASP 6.6.1 for the supercells and the alignment of the band edges, and our DFT code for the host's permittivities, gap in HSE06 and competing phases, with our own scripts for the search, the relaxations and the size correction", "known_error": "As it's run here, against 16 measured levels of s and p elements on a site (12 in Si or Ge), this method was 0.09 eV off on average, or 7% of the gap (34% at worst), where guessing mid-gap is 31% off. That passed our mark. It gave no value for 2 more. The tests of the method as it's run here weren't blind: the calculation, and our rules for which values count, were refined after results on those cases had been seen, though nothing was fitted to them. Localised holes have come out as much as 0.8 eV too deep, which for Zn in Ga₂O₃ was 108% of the measured depth. Formation energies were checked only for 8 interstitial 3d metals in Si, and were 0.43 eV (16%) from measured ones on average, and mostly too low.", "formation_energies": "They are VASP's, all lowered by 0.13 eV, which is our DFT code's difference from it on single points at a charge of 0, each with its own elements. That is because VASP's PAW files here are lighter. At a charge of +6 the shifted energy still lies about 0.16 eV above our DFT code's."}, "values": {"host_band_gap_in_HSE06_eV": 5.65, "stable_charges": [6, 4, 2, 1, 0], "further_charges_may_be_stable": true, "transition_levels": [{"charges": "+6/+4", "above_valence_band_eV": 0.51, "below_conduction_band_eV": 5.15}, {"charges": "+4/+2", "above_valence_band_eV": 1.16, "below_conduction_band_eV": 4.5}, {"charges": "+2/+1", "rests_on": "the carrier's orbital in the distorted cell without it, which avoids self-interaction", "above_valence_band_eV": 1.8, "below_conduction_band_eV": 3.86}, {"charges": "+1/0", "rests_on": "the carrier's orbital in the distorted cell without it, which avoids self-interaction", "above_valence_band_eV": 1.96, "below_conduction_band_eV": 3.69, "kind": "hole localised at the defect"}], "formation_energy_with_fermi_level_at_valence_band_top_eV": {"+6": -4.26, "+5": -3.43, "+4": -3.25, "+3": -1.5, "+2": -0.93, "+1": 0.87, "0": 2.83}, "formation_energy_with_fermi_level_in_mid_gap_eV": 2.83, "growth_for_these_energies": {"favours_the_defect": "most", "chemical_potentials_from_elements_at_0_K_eV": {"Se": -4.2, "O": -6.46}, "in_equilibrium_with": ["solid Y₂O₂Se from the Materials Project"]}, "unpaired_electrons": {"+6": 0, "+4": 0, "+2": 0, "+1": 1, "0": 0}, "capture_of_a_carrier": {"charge_before": 1, "captures": "electron", "zero_phonon_line_eV": 3.69, "relaxation_energy_eV": 1.18, "mean_phonon_energy_meV": 51, "huang_rhys_factor": 23.2, "classical_barrier_to_nonradiative_capture_eV": 1.33, "emission_peak_if_radiative_eV": 2.51, "emission_width_at_300_K_eV": 0.67}}, "bader_charges": {"method": "Bader's partition of r²SCAN's density in our DFT code, on VASP's structures and spins, in units of e. They are usually much smaller than formal charges.", "by_the_cell's_charge": {"+6": {"guest": 1.92, "atom_that_it_replaces": -1.47, "nearest_neighbours": [{"element": "O", "count": 3, "mean_charge": -1.21, "in_the_perfect_crystal": -1.47}]}, "+4": {"guest": 0.79, "atom_that_it_replaces": -1.47, "nearest_neighbours": [{"element": "O", "count": 2, "mean_charge": -1.19, "in_the_perfect_crystal": -1.47}]}, "+2": {"guest": -0.33, "atom_that_it_replaces": -1.47, "nearest_neighbours": [{"element": "O", "count": 1, "mean_charge": -1.21, "in_the_perfect_crystal": -1.47}]}, "0": {"guest": -1.29, "atom_that_it_replaces": -1.47, "nearest_neighbours": [{"element": "Y", "count": 4, "mean_charge": 2.14, "in_the_perfect_crystal": 2.21}, {"element": "O", "count": 2, "mean_charge": -1.46, "in_the_perfect_crystal": -1.47}]}, "−1": {"guest": -1.3, "atom_that_it_replaces": -1.47, "nearest_neighbours": [{"element": "Y", "count": 4, "in_the_perfect_crystal": 2.21}, {"element": "O", "count": 2, "mean_charge": -1.47, "in_the_perfect_crystal": -1.47}]}}}, "second_code": {"method": "Our DFT code repeated the stable states in r²SCAN as single points on VASP's structures and spins, with its own PAW files and its own energies of the elements. It then searched each for a lower electronic state, with the spin free and the atoms held. The structures, the band edges, any change in a larger supercell and any hydrogen-like estimate are taken from the first calculation, so those aren't checked. For a localised carrier only the closed shell at its structure was repeated, since its energy is taken from that.", "levels_above_valence_band": {"(+6/+4)": {"VASP_eV": 0.51, "dft_eV": 0.55, "difference_as_percent_of_the_gap": 0.8}, "(+4/+2)": {"VASP_eV": 1.16, "dft_eV": 1.18, "difference_as_percent_of_the_gap": 0.4}, "(+2/+1)": {"VASP_eV": 1.8, "dft_eV": 1.83, "difference_as_percent_of_the_gap": 0.6}, "(+1/0)": {"VASP_eV": 1.96, "dft_eV": 1.95, "difference_as_percent_of_the_gap": -0.2}}, "formation_energy_from_the_elements_in_mid_gap": {"VASP_eV": 5.21, "dft_eV": 5.08, "difference_as_percent": -2.5}, "search_by_charge": {"+6": "It found no state more than 0.05 eV lower.", "+4": "It found no state more than 0.05 eV lower.", "+2": "It found no state more than 0.05 eV lower.", "0": "It found no state more than 0.05 eV lower.", "−1": "It found no state more than 0.05 eV lower."}}, "g0w0": {"method": "Our DFT code ran G₀W₀ from r²SCAN, without spin–orbit coupling, on the host's own cell, with a k-mesh of 2×2×2, and on the defect's closed shells, with the supercell's 80 sites and one k-point. A closed shell's quasiparticle gives the level with the atoms held, and our own code corrects that for the cell's size, taking its charge as a point. VASP's energy of the relaxation that follows is added where an electron leaves, and subtracted where one arrives. A level that takes several electrons at once is the mean of its steps. These levels weren't converged in the cell's size or checked against measurements, and a d or f level can depend strongly on the functional from which G₀W₀ starts.", "host's_gap_eV": 6.19, "levels": {"(+6/+4)": {"r²SCAN's_level_as_percent_of_HSE06's_gap": 9, "G₀W₀'s_level_above_its_valence_band_eV": 0.49, "as_percent_of_its_gap": 8, "steps": [{"from_charge": 6, "to_charge": 5, "G₀W₀'s_level_with_the_atoms_held_eV": 3.11, "change_in_a_larger_supercell_eV": 0.3}, {"from_charge": 4, "to_charge": 5, "G₀W₀'s_level_with_the_atoms_held_eV": -0.74, "change_in_a_larger_supercell_eV": 0.05}]}, "(+4/+2)": {"r²SCAN's_level_as_percent_of_HSE06's_gap": 20, "G₀W₀'s_level_above_its_valence_band_eV": 1.19, "as_percent_of_its_gap": 19, "steps": [{"from_charge": 4, "to_charge": 3, "G₀W₀'s_level_with_the_atoms_held_eV": 3.61, "change_in_a_larger_supercell_eV": -0.02}, {"from_charge": 2, "to_charge": 3, "G₀W₀'s_level_with_the_atoms_held_eV": -0.28, "r²SCAN's_relaxation_energy_eV": 0.66, "change_in_a_larger_supercell_eV": -0.11}]}}}}, "HSE06": {"method": {"name": "HSE06 supercell at one k-point, with the atoms relaxed from where r²SCAN left them after a search in PBEsol, and corrected for its size, with r²SCAN's changes of energy in a larger supercell of 160 atoms", "program": "Our DFT code, after the semilocal runs in VASP 6.6.1, with our own scripts for the search, the relaxations and the size correction", "known_error": "As it's run here, against 18 measured levels of s and p elements on a site (13 in Si or Ge), this method was 0.08 eV off on average, or 9% of the gap (36% at worst), and mostly too high, where guessing mid-gap is 32% off. That passed our mark. The tests of the method as it's run here weren't blind: the calculation, and our rules for which values count, were refined after results on those cases had been seen, though nothing was fitted to them. It usually binds a localised hole less deeply than the study in r²SCAN does."}, "values": {"host_band_gap_eV": 5.65, "stable_charges": null, "transition_levels": [{"charges": "+6/+4", "above_valence_band_eV": 0.65, "below_conduction_band_eV": 5.01}, {"charges": "+4/+2", "above_valence_band_eV": 1.2, "below_conduction_band_eV": 4.45}, {"charges": "+2/0", "above_valence_band_eV": 1.93, "below_conduction_band_eV": 3.72}, {"charges": "0/-1", "above_valence_band_eV": null, "below_conduction_band_eV": null}]}}, "DD-RSH-CAM": {"method": {"name": "DD-RSH-CAM supercell at one k-point, with the atoms relaxed from where r²SCAN left them after a search in PBEsol, and corrected for its size, with r²SCAN's changes of energy in a larger supercell of 160 atoms", "program": "Our DFT code, after the semilocal runs in VASP 6.6.1, with our own scripts for the search, the relaxations and the size correction", "known_error": "As it's run here, against 16 measured levels of s and p elements on a site (13 in Si or Ge), this method was 0.10 eV off on average, or 10% of the gap (42% at worst), and mostly too high, where guessing mid-gap is 31% off. That passed our mark. It gave no value for 2 more. The tests of the method as it's run here weren't blind: the calculation, and our rules for which values count, were refined after results on those cases had been seen, though nothing was fitted to them. Localised holes have come out over 1 eV too deep, which for Li in MgO is over 150% of the measured depth."}, "values": {"host_band_gap_eV": 7.08, "stable_charges": null, "transition_levels": [{"charges": "+6/+4", "above_valence_band_eV": 1.73, "below_conduction_band_eV": 5.35}, {"charges": "+4/+2", "below_conduction_band_eV": 4.82}, {"charges": "+2/0", "above_valence_band_eV": 2.95, "below_conduction_band_eV": 4.13}, {"charges": "0/-1", "above_valence_band_eV": null, "below_conduction_band_eV": null}, {"charges": "-1/-2", "above_valence_band_eV": null, "below_conduction_band_eV": null}]}}}, "formation_energy_from_the_elements_in_mid_gap": {"about": "The guest comes from its element at 0 K, and any atom that it replaces returns to its own, so no compound limits their chemical potentials. The Fermi level is in the middle of HSE06's gap, and each method has its own lowest charge there. The elements have r²SCAN's structures and magnetic orders in each method, but for weak moments and moves worth under 0.05 eV, and any change that r²SCAN found in a larger supercell is added in each. Unless it's noted otherwise, the r²SCAN and rev-vdW-DF2 values are VASP's, shifted by our DFT code's difference from it on single points in r²SCAN. The HSE06 value comes from the same code and supercells as its levels, with no dispersion forces. The rev-vdW-DF2 value comes from single points in VASP on r²SCAN's structures and spins, at each charge within 0.5 eV of the lowest in r²SCAN. HSE06's and rev-vdW-DF2's formation energies haven't been checked against measurements.", "r²SCAN": {"program": "VASP, shifted towards our DFT code", "charge": 0, "energy_eV": 5.08}, "HSE06": {"program": "our DFT code", "charge": 0, "energy_eV": 4.88, "by_charge_with_fermi_level_at_valence_band_top_eV": {"+6": -2.68, "+4": -1.39, "+2": 1.01, "0": 4.88}}, "rev-vdW-DF2": {"program": "VASP, shifted towards our DFT code", "charge": 0, "energy_eV": 5.13}, "agreement": {"on_the_sign": "they agree", "spread_eV": 0.25, "spread_as_percent_of_the_mean_size": 5}}, "explaining_quantities": {"about": "These are for the first supercell, and the charges that came out stable, except those whose energy is only an estimate. Each functional relaxes from the last one's structure, and stops once it's predicted to gain under 8 meV more (16 in r²SCAN, after its first step), so distances may be a few hundredths of an Å off its own minimum, or still the last one's. One k-point can split bonds that should be equal, by as much as 6% for a soft centre in a narrow gap, and so a splitting of that size doesn't show a real distortion. A guest's move off its site may be false too. Orbitals are Kohn–Sham ones at the supercell's one k-point, which misses the band edges, and count from that functional's own valence-band top with no correction for the cell's charge, so they aren't transition levels. The nearest atoms needn't all be bonded.", "host_band_edges_on_r²SCAN's_structure_with_the_mean_potentials_aligned": {"r²SCAN": {"valence_band_top_eV": 0.0, "conduction_band_bottom_eV": 4.67}, "HSE06": {"valence_band_top_eV": -0.74, "conduction_band_bottom_eV": 4.92}}, "host_static_permittivity_in_r²SCAN_principal_values": [12.8, 12.8, 12.8], "r²SCAN": {"moments_and_shares": "within VASP's atomic spheres", "nearest_atoms_of_the_replaced_atom_Å": {"Y": [2.25, 2.27, 2.28, 2.33]}, "by_charge": {"+6": {"nearest_atoms_Å": {"O": [2.91]}, "guest_off_its_site_Å": 2.4, "largest_move_of_a_host_atom_Å": 1.35, "the_cell's_moment_μB": 0, "highest_filled_orbital": {"eV": -0.15, "percent_on_the_guest": 0}, "lowest_empty_orbital": {"eV": 2.82, "percent_on_the_guest": 34}}, "+4": {"nearest_atoms_Å": {"Y": [2.83, 3.1]}, "guest_off_its_site_Å": 2.02, "largest_move_of_a_host_atom_Å": 1.51, "the_cell's_moment_μB": 0, "highest_filled_orbital": {"eV": 0.24, "percent_on_the_guest": 31}, "lowest_empty_orbital": {"eV": 2.79, "percent_on_the_guest": 30}}, "+2": {"nearest_atoms_Å": {"O": [1.88, 2.75], "Y": [2.68, 2.82]}, "guest_off_its_site_Å": 1.34, "largest_move_of_a_host_atom_Å": 0.45, "the_cell's_moment_μB": 0, "highest_filled_orbital": {"eV": 0.17, "percent_on_the_guest": 26}, "lowest_empty_orbital": {"eV": 2.85, "percent_on_the_guest": 34}}, "+1": {"nearest_atoms_Å": {"O": [2.42, 2.99], "Y": [2.57, 2.69, 2.71]}, "guest_off_its_site_Å": 0.81, "largest_move_of_a_host_atom_Å": 0.49, "percent_of_the_trapped_carrier_on_the_guest": 34}, "0": {"no_atom_moved_in_this_functional": true, "nearest_atoms_Å": {"Y": [2.54, 2.6, 2.62, 2.85], "O": [2.82, 3.01]}, "guest_off_its_site_Å": 0.53, "largest_move_of_a_host_atom_Å": 0.41, "the_cell's_moment_μB": 0, "highest_filled_orbital": {"eV": 1.01, "percent_on_the_guest": 37}, "lowest_empty_orbital": {"eV": 4.92, "percent_on_the_guest": 1}}, "-1": {"is_settled": false, "nearest_atoms_Å": {"Y": [2.55, 2.63, 2.68, 2.82], "O": [2.87, 3.02, 3.13]}, "guest_off_its_site_Å": 0.5, "largest_move_of_a_host_atom_Å": 0.5, "the_cell's_moment_μB": 1, "moment_on_the_guest_μB": 0.01, "highest_filled_orbital": {"eV": 3.51, "percent_on_the_guest": 2}, "lowest_empty_orbital": {"eV": 4.86, "percent_on_the_guest": 1}}}}, "HSE06": {"moments_and_shares": "Hirshfeld's and Voronoi's, in our DFT code", "nearest_atoms_of_the_replaced_atom_Å": {"Y": [2.25, 2.27, 2.28, 2.33]}, "by_charge": {"+6": {"is_settled": false, "nearest_atoms_Å": {"O": [1.7, 1.71, 2.94]}, "guest_off_its_site_Å": 2.4, "largest_move_of_a_host_atom_Å": 1.37, "the_cell's_moment_μB": 0, "highest_filled_orbital": {"eV": -0.16, "percent_on_the_guest": 0}, "lowest_empty_orbital": {"eV": 4.17, "percent_on_the_guest": 30}}, "+4": {"is_settled": false, "nearest_atoms_Å": {"Y": [2.81, 3.12]}, "guest_off_its_site_Å": 2.03, "largest_move_of_a_host_atom_Å": 1.52, "the_cell's_moment_μB": 0, "highest_filled_orbital": {"eV": 0.46, "percent_on_the_guest": 39}, "lowest_empty_orbital": {"eV": 4.12, "percent_on_the_guest": 30}}, "+2": {"is_settled": false, "nearest_atoms_Å": {"O": [1.84, 2.78], "Y": [2.66, 2.82]}, "guest_off_its_site_Å": 1.34, "largest_move_of_a_host_atom_Å": 0.45, "the_cell's_moment_μB": 0, "highest_filled_orbital": {"eV": 0.35, "percent_on_the_guest": 38}, "lowest_empty_orbital": {"eV": 4.17, "percent_on_the_guest": 39}}, "0": {"is_settled": false, "nearest_atoms_Å": {"Y": [2.55, 2.6, 2.62, 2.83], "O": [2.85, 3.01]}, "guest_off_its_site_Å": 0.51, "largest_move_of_a_host_atom_Å": 0.42, "the_cell's_moment_μB": 0, "highest_filled_orbital": {"eV": 1.19, "percent_on_the_guest": 49}, "lowest_empty_orbital": {"eV": 5.96, "percent_on_the_guest": 1}}, "-1": {"is_settled": false, "nearest_atoms_Å": {"Y": [2.55, 2.63, 2.66, 2.82], "O": [2.86, 3.01, 3.14]}, "guest_off_its_site_Å": 0.5, "largest_move_of_a_host_atom_Å": 0.47, "the_cell's_moment_μB": 1, "moment_on_the_guest_μB": 0.01, "highest_filled_orbital": {"eV": 4.16, "percent_on_the_guest": 2}, "lowest_empty_orbital": {"eV": 5.93, "percent_on_the_guest": 1}}}}, "DD-RSH-CAM": {"moments_and_shares": "Hirshfeld's and Voronoi's, in our DFT code", "nearest_atoms_of_the_replaced_atom_Å": {"Y": [2.27, 2.28, 2.32]}, "by_charge": {"+6": {"is_settled": false, "nearest_atoms_Å": {"O": [1.67, 1.68], "Y": [2.96]}, "guest_off_its_site_Å": 2.4, "largest_move_of_a_host_atom_Å": 1.37, "the_cell's_moment_μB": 0, "highest_filled_orbital": {"eV": -0.17, "percent_on_the_guest": 0}, "lowest_empty_orbital": {"eV": 5.83, "percent_on_the_guest": 25}}, "+4": {"is_settled": false, "nearest_atoms_Å": {"O": [1.75], "Y": [2.81, 3.14]}, "guest_off_its_site_Å": 2.06, "largest_move_of_a_host_atom_Å": 1.52, "the_cell's_moment_μB": 0, "highest_filled_orbital": {"eV": 0.81, "percent_on_the_guest": 45}, "lowest_empty_orbital": {"eV": 5.86, "percent_on_the_guest": 27}}, "+2": {"is_settled": false, "nearest_atoms_Å": {"O": [1.82, 2.82], "Y": [2.66, 2.83]}, "guest_off_its_site_Å": 1.36, "largest_move_of_a_host_atom_Å": 0.47, "the_cell's_moment_μB": 0, "highest_filled_orbital": {"eV": 0.58, "percent_on_the_guest": 45}, "lowest_empty_orbital": {"eV": 5.83, "percent_on_the_guest": 38}}, "0": {"is_settled": false, "nearest_atoms_Å": {"Y": [2.54, 2.6, 2.62, 2.84], "O": [2.85, 3.02]}, "largest_move_of_a_host_atom_Å": 0.42, "the_cell's_moment_μB": 0, "highest_filled_orbital": {"eV": 1.45, "percent_on_the_guest": 53}, "lowest_empty_orbital": {"eV": 7.42, "percent_on_the_guest": 1}}, "-1": {"is_settled": false, "nearest_atoms_Å": {"Y": [2.56, 2.65, 2.65, 2.83], "O": [2.88, 3.02, 3.14]}, "guest_off_its_site_Å": 0.51, "largest_move_of_a_host_atom_Å": 0.47, "the_cell's_moment_μB": 1, "moment_on_the_guest_μB": 0.01, "highest_filled_orbital": {"eV": 4.71, "percent_on_the_guest": 2}, "lowest_empty_orbital": {"eV": 7.4, "percent_on_the_guest": 1}}, "-2": {"is_settled": false, "nearest_atoms_Å": {"Y": [2.56, 2.63, 2.68, 2.81], "O": [2.9, 3.03, 3.11]}, "guest_off_its_site_Å": 0.49, "largest_move_of_a_host_atom_Å": 0.51, "the_cell's_moment_μB": 0, "highest_filled_orbital": {"eV": 5.35, "percent_on_the_guest": 1}, "lowest_empty_orbital": {"eV": 7.46, "percent_on_the_guest": 1}}}}}, "structure": {"host": {"relaxed_in": "r²SCAN", "relaxed_by": "our DFT code", "cell": {"a": 10.609}, "sites": [["Y", "8a", 0, 0, 0], ["Y", "24d", 0.2826, 0, 0.25], ["O", "48e", 0.0983, 0.1408, 0.6299]], "starting_structure": "a measured one from the Crystallography Open Database"}, "defect_in_r²SCAN": {"supercell_vectors_Å": [[0.0, 0.0, -10.609], [0.0, 10.609, 0.0], [10.609, 0.0, 0.0]], "the_16_nearest_atoms_from_the_guest_by_charge_Å": {"+6": [["O", -0.08, -1.69, 0.32], ["O", -0.01, 0.22, -1.71], ["O", -1.68, 0.4, 0.19], ["O", -0.11, 0.08, 2.91], ["O", 0.3, 2.9, 0.4], ["Y", -1.82, -1.07, 2.06], ["Y", -1.43, 2.39, -1.0], ["Y", 1.17, 1.87, 2.18], ["Y", 1.9, -1.69, -1.79], ["O", 0.04, -2.54, -2.45], ["O", 2.75, -2.21, 0.14], ["O", 2.75, 0.23, -2.28], ["Y", -1.49, -3.25, -0.98], ["O", -2.97, -2.31, 0.53], ["Y", 1.35, 1.81, -3.23], ["Y", -1.14, -1.03, -3.7]], "+4": [["O", -0.63, -1.58, 0.56], ["O", -0.73, 0.47, -1.57], ["Y", 1.63, -1.6, -1.66], ["Y", -2.35, -0.67, 1.91], ["Y", 0.61, 2.0, 2.31], ["Y", -1.99, 2.31, -0.73], ["O", -0.24, 3.1, 0.58], ["O", 2.3, -2.17, 0.32], ["O", -0.66, 0.27, 3.1], ["O", 2.23, 0.39, -2.28], ["O", -0.34, -2.31, -2.26], ["O", -3.19, 0.65, 0.23], ["Y", -1.97, -3.06, -0.85], ["Y", 0.79, 1.97, -3.11], ["Y", 3.13, -0.86, 1.95], ["Y", 0.8, -3.44, 1.56]], "+2": [["O", -1.21, 1.26, 0.7], ["Y", -0.31, 0.31, 2.64], ["O", 1.16, -1.35, -2.1], ["Y", -0.38, -2.62, -0.96], ["Y", 2.66, 0.09, -1.01], ["O", 1.39, 1.62, -2.01], ["O", -1.88, -1.14, -1.99], ["Y", -0.17, 2.96, -0.88], ["Y", -0.25, 0.23, -3.1], ["Y", -2.99, 0.51, -0.88], ["O", -1.62, 1.82, -2.24], ["Y", 2.1, -2.46, 1.88], ["O", -1.67, -1.38, 3.07], ["O", 1.26, -1.04, 3.4], ["O", 1.13, 1.92, 3.08], ["O", 3.53, -1.28, 0.62]], "+1": [["O", -1.63, 1.73, 0.45], ["Y", -0.69, 0.69, 2.37], ["Y", 2.32, 0.35, -1.33], ["Y", -0.61, -2.29, -1.31], ["O", 0.86, -1.08, -2.65], ["O", 1.01, 1.89, -2.24], ["Y", 1.74, -2.08, 1.59], ["O", -2.13, -0.8, -2.22], ["O", 0.9, -0.69, 3.19], ["Y", -0.51, 3.19, -1.07], ["O", 3.26, -1.0, 0.32], ["Y", -0.56, 0.54, -3.4], ["Y", -3.21, 0.84, -1.08], ["O", 0.92, -3.4, -0.06], ["O", -2.01, -1.05, 2.81], ["O", 0.81, 2.27, 2.83]], "0": [["Y", -0.9, 0.93, 2.18], ["Y", 2.13, 0.53, -1.4], ["Y", -0.76, -2.09, -1.39], ["O", -1.92, 2.04, 0.36], ["Y", 1.55, -1.88, 1.48], ["O", 0.67, -0.88, -2.8], ["O", 0.81, 2.07, -2.3], ["O", 0.7, -0.47, 3.12], ["O", 3.16, -0.83, 0.26], ["O", -2.29, -0.59, -2.28], ["O", 0.75, -3.26, -0.14], ["O", -2.2, -0.82, 2.73], ["Y", -0.73, 3.35, -1.1], ["Y", -0.75, 0.74, -3.46], ["O", -2.13, -2.95, 0.25], ["Y", -3.37, 1.07, -1.11]], "-1, not settled": [["Y", -1.0, 0.91, 2.17], ["Y", -0.82, -2.08, -1.39], ["Y", 2.14, 0.58, -1.5], ["Y", 1.49, -1.88, 1.47], ["O", -2.0, 2.03, 0.38], ["O", 0.6, -0.9, -2.83], ["O", 0.62, 2.06, -2.27], ["O", 0.61, -0.5, 3.11], ["O", 3.11, -0.86, 0.25], ["O", -2.36, -0.61, -2.27], ["O", 0.67, -3.27, -0.14], ["Y", -0.81, 3.34, -1.09], ["O", 3.0, 2.03, -0.09], ["Y", -0.83, 0.73, -3.46], ["O", -2.28, -0.84, 2.74], ["O", -2.2, -2.95, 0.25]]}}}, "notes": {"on all the methods": ["Charges from +6 to −2 were calculated, in a supercell of 80 atoms whose images lie 10.6 Å apart. There, at one mean-value k-point, away from Γ, VASP relaxed 190 defect structures with PBEsol, and then, with r²SCAN, the best at each charge that the defect held. A relaxation stops, often at its first step in the second functional, once it is predicted to gain under 4 meV more in the first or 8 meV in the second (16 after its first step), and that gain is counted. One that runs out of steps may have up to 50 meV left. The size correction (after Kumagai and Oba) uses a static permittivity of 12.8. Of the structures in PBEsol, 92 began from random distortions, at charges of +6, +5, +4, +3, +2, +1, 0, −1 and −2, and four of these came to no usable end. Where PBEsol left other forms near the best there, the lowest few were relaxed in r²SCAN too. Last, 17 in PBEsol began from the best structure of a nearby charge, which led to a lower state at a charge of +4 and +3. That stage, with its finds carried to nearby charges, lowered the first supercell's own state by 0.08 eV at +6, 0.54 eV at +4 and 0.17 eV at +3. Since the first supercell's size can decide between close structures, two more of them, at charges of +6 and +4, were relaxed in r²SCAN in a larger one too. No clearly lower state came of that.", "No charge more positive than +6 was calculated, though it may reach one, so a level may be missing, and the formation energy too high.", "An electron that might trap itself beside it wasn't sought.", "Only the nearest neighbours are listed, so longer bonds may be left out.", "Every value leaves out spin–orbit coupling, which in r²SCAN hardly changes the host's gap.", "The host was relaxed with its symmetry kept. On a coarser k-mesh that both codes took, VASP's gap with the supercell's PAW files differs from our DFT code's in HSE06 by −0.007 eV (−0.1%), and in DD-RSH-CAM by −0.018 eV (−0.3%).", "DD-RSH-CAM's share of exact exchange comes from the electronic permittivity in r²SCAN, and wasn't made self-consistent. Fitted to the screening in the random-phase approximation on r²SCAN's bands, its inverse range is 1.37 Å⁻¹.", "The search can still miss a lower structure. In 91 settled defects of a random sample, twelve further random starting structures at each charge that they held lowered the least energy at some Fermi level by over 0.1 eV in 11, in r²SCAN's first supercell. The median of those falls was 0.4 eV (17% of the gap), and the largest 1.9 eV. Counting unstable charges too, 27 of 424 states fell by over 0.1 eV. This record's values include no such further random structures.", "At a charge of +6 and +3, the search's last stage replaced its earlier state, for a gain of under 0.5 eV. That earlier state could still be the lower in a larger supercell or a hybrid.", "To scale any error here, 0.1 eV is 1.8% of this crystal's gap in HSE06. The tests and other runs of ours that the methods' notes cite mostly used earlier builds of the programs."], "on r²SCAN": ["Aligned by the mean electrostatic potential, HSE06's valence-band top lies 0.74 eV below r²SCAN's, and its conduction-band bottom 0.24 eV above r²SCAN's, whose gap is 4.67 eV with the supercell's settings. Unless it is said below, a deep level stays put while those edges move, so its depth changes by that edge's shift.", "With r²SCAN, VASP also relaxed the states that are stable or nearly so in a larger supercell, of 160 atoms whose images lie 15.0 Å apart, and corrected them likewise. That changed their energies by −0.22 eV at +6, +0.08 eV at +5, +0.14 eV at +4, +0.12 eV at +3, +0.01 eV at +2, −0.04 eV at +1, −0.05 eV at +1 with the hole trapped, −0.05 eV at 0, −0.01 eV at −1 and +0.08 eV at −2. The results include those changes, while the structures and the relaxation that follows a capture are the first cell's. Any other charge takes the change of the nearest one that was repeated without a trapped carrier. Counting from the valence-band top, the first cell alone gave (+6/+4) at 0.33 eV; (+4/+2) at 1.22 eV; (+2/+1) at 1.85 eV; (+1/0) at 1.97 eV; (0/−1) at 5.10 eV. Not all of that is settled. A still larger cell might move (+6/+4) by up to as much again, either way.", "The level (+6/+4) takes more than one electron at once (negative U), and there the charge +5 lies 0.32 eV higher. The level (+4/+2) takes more than one electron at once (negative U), and there the charge +3 lies 0.59 eV higher. At the level (+1/0) the hole is localised on and around one Se (one with 7 Y neighbours). Its energy is taken from the orbital that it empties, in the distorted cell with that orbital filled, since r²SCAN would spread it out, and moves with the valence-band top from r²SCAN to HSE06.", "At a charge of 0, it has 4 Y at 2.54 to 2.85 Å and 2 O at 2.82 to 3.01 Å, where O had 4 Y at 2.25 to 2.33 Å and 1 O at 2.93 Å, and lies 0.5 Å off the site. At a charge of −1, with one unpaired electron and 65% of the atoms' spin on three Y, it has 4 Y at 2.55 to 2.82 Å and 2 O at 2.87 to 3.02 Å, where O had 4 Y at 2.25 to 2.33 Å and 1 O at 2.93 Å, and lies 0.5 Å off the site. At a charge of +2, it has 1 O at 1.88 Å, where O had 4 Y at 2.25 to 2.33 Å (of which 4 Y are now 2.68 to 3.74 Å away), and lies 1.3 Å off the site. At a charge of +6, it has 3 O at 1.73 Å, where O had 4 Y at 2.25 to 2.33 Å (of which 4 Y are now 3.10 to 4.54 Å away), and lies 2.4 Å off the site, and one Y atom has moved 1.3 Å away from the defect's site. At a charge of +1 the defect has the localised hole. 34% of its orbital is on one Se, with 33% on one O and 7% on one Y, up to 4.7 Å away. The Se's 7 bonds to Y, of 2.54 to 3.70 Å, change by between −0.21 and +0.29 Å. The Se moves 0.29 Å relative to those neighbours.", "At a charge of +1 the defect can capture an electron from the conduction-band bottom, which frees 3.69 eV. The atoms then move, by 3.3 amu^½ Å in mass-weighted distance, and give 1.18 eV to phonons, so the emission peaks at 2.51 eV. Of that relaxation, 0.33 eV is the correction for the cell's size, mostly for the ions' polarisation beyond it. The motion and its forces are only those within the cell. By the forces that set off that motion, the phonons' mean energy is 51 meV, and so the Huang–Rhys factor is 23. That makes the band 0.58 eV wide at half its height in the cold, and 0.67 eV at 300 K. The two states' parabolas cross 1.3 eV up, which is the classical barrier to capture without light. Any error in HSE06's gap passes into these energies. Stiff modes rule the phonons' mean energy, so the Huang–Rhys factor is a lower bound. The electron is taken from its band's edge, though by this method it first traps itself in this crystal, by perhaps 0.41 eV, which would lower the zero-phonon line by as much. In our tests of an earlier version of this method in GaN, emission peaks were 0.15 to 0.9 eV too low, or 4 to 26% of its gap.", "At a charge of +6 the correction for the cell's size is 5.3 eV. It takes the charge as a point, and hasn't been tested here at so high a charge, so what rests on that state is less sure than usual.", "At a charge of −1, but for the move of the conduction-band bottom to HSE06's, electrons are bound hardly more deeply than in the perfect crystal, if at all, and may lie on the host. So that charge isn't counted. By this method a hole also traps itself in the perfect crystal, by 0.51 eV, so no more than the rest of its depth binds it to the defect. Whether a charge more negative than 0 is stable isn't known, since that turns on an energy that this method can't give.", "These numbers aren't settled, and are only for information. With the Fermi level at the valence-band top, the formation energy came out at 7.97 eV at a charge of −1 and 13.72 eV at −2. Counted from the valence-band top, the runs put the level (0/−1) at 5.14 eV.", "O₂ is taken as no richer than at 1000 K and 1 bar, and all else is at 0 K. With the Fermi level less than 0.81 eV above the valence-band top its energy is below zero, so it would form until it had pushed the Fermi level back.", "The size correction reaches 5.3 eV in the first supercell, so the energy at a charge of +6, +5 and +4 is less sure. The level (+6/+4) lies inside r²SCAN's own valence band, and would leave the gap if it moved with that edge to HSE06's. By this method, the last hole at a charge of +6 is bound hardly more deeply, if at all, than one that traps itself in the perfect crystal, which gains 0.51 eV with its self-interaction avoided. So it may belong or pass to the host, and that charge may not be stable. The charge +1 is stable by only 0.08 eV, which is within this method's error, so it may not be stable at all. HSE06 often makes so wide a gap too narrow, by a few tenths of an eV or, in the widest, by over 2 eV, so levels may lie further from one edge or both than is given, and one just inside the true gap may be missed. The edges' error also passes into the formation energies of charged states, and of those with a shallow or localised carrier.", "The chemical potentials rest on energies at 0 K in r²SCAN, by our DFT code, of the elements, the host and any competing phases, each relaxed within its symmetry and searched for lower magnetic states in small cells. Those phases were picked from lists of known and predicted crystals by earlier calculations and learned potentials' estimates, so one may have been missed. Unmeasured cells that seem to be only the host with a little of the guest weren't counted.", "The formation energy depends only on the difference between the two chemical potentials, and other pairs may give the same.", "The potentials depend on a compound of which our lists have no measured structure. If it isn't really so stable, the defect would usually cost less.", "Between the charges 0 and −1 this Se's Bader charge changes by only 0.01 e, so the carriers that make that difference probably lie mostly on the host's atoms.", "At a charge of +4 and +6 it has moved so far that it is really an interstitial beside a vacancy."], "on HSE06": ["Our DFT code then relaxed the perfect cell and ten of the defect's structures in HSE06, on the same lattice. The perfect cell's atoms hardly moved. The valence-band top and the gap of 5.65 eV are HSE06's by our DFT code for the crystal's own cell, whose atoms were relaxed likewise, but on a k-mesh and with its symmetry kept. That hardly changed the gap.", "The study in r²SCAN has these doubts. At a charge of −1, but for the move of the conduction-band bottom to HSE06's, electrons are bound hardly more deeply than in the perfect crystal, if at all, and may lie on the host. So that charge isn't counted. By this method a hole also traps itself in the perfect crystal, by 0.51 eV, so no more than the rest of its depth binds it to the defect. Whether a charge more negative than 0 is stable isn't known, since that turns on an energy that this method can't give. The hybrid started only from its structures, so a level beside a charge of −1 isn't settled here either.", "At each structure's end our DFT code searched for a lower electronic state, with the net spin free. The atoms were held in that search, so it can miss a state that is lower only once they have moved. For the states that count it found none more than 0.03 eV lower.", "With r²SCAN, VASP also relaxed the states that are stable or nearly so in a larger supercell, of 160 atoms whose images lie 15.0 Å apart, and corrected them likewise. That changed their energies by −0.22 eV at +6, +0.08 eV at +5, +0.14 eV at +4, +0.12 eV at +3, +0.01 eV at +2, −0.05 eV at +1, −0.05 eV at 0, −0.01 eV at −1 and +0.08 eV at −2. HSE06 wasn't run in that cell, and its energies at those charges are given the same changes. A still larger cell might move a level by up to as much again, either way. Any other charge takes the change of the nearest one that was repeated without a trapped carrier. Where its own hole is spread and not trapped, that state takes the change of the one without it.", "As the Fermi level rises through the gap, the defect's charge seems to go from +6 to +4, then +2, then 0, then −1. (+6/+4) lies 0.65 eV above the valence-band top and 5.01 eV below the conduction-band bottom. It takes more than one electron at once (negative U), and there the charge +5 lies 0.54 eV higher. (+4/+2) lies 1.20 eV above the valence-band top and 4.45 eV below the conduction-band bottom. It takes more than one electron at once (negative U), and there the charge +3 lies 0.73 eV higher. (+2/0) lies 1.93 eV above the valence-band top and 3.72 eV below the conduction-band bottom. It takes more than one electron at once (negative U), and there the charge +1 lies 0.12 eV higher. (0/−1) isn't settled, and came out 5.18 eV above the valence-band top and 0.48 eV below the conduction-band bottom.", "Counting from the valence-band top, the study from r²SCAN's energies, in the same gap, has (+6/+4) at 0.51 eV; (+4/+2) at 1.16 eV; (+2/+1) at 1.80 eV; (+1/0) at 1.96 eV; (0/−1) at 5.14 eV. That study's energy at a charge of +1 isn't plain r²SCAN's, whose self-interaction tends to spread a carrier. The trapped hole's energy is taken from its orbital, as calculated in the same structure without that carrier. Not all of that study's levels are settled.", "At a charge of 0, it has 4 Y at 2.55 to 2.83 Å and 2 O at 2.85 to 3.01 Å, where O had 4 Y at 2.25 to 2.33 Å and 1 O at 2.93 Å, and lies 0.5 Å off the site. At a charge of −1, with one unpaired electron and 72% of the atoms' spin on four Y, it has 4 Y at 2.55 to 2.82 Å and 2 O at 2.86 to 3.01 Å, where O had 4 Y at 2.25 to 2.33 Å and 1 O at 2.93 Å, and lies 0.5 Å off the site. At a charge of +2, it has 1 O at 1.84 Å, where O had 4 Y at 2.25 to 2.33 Å (of which 4 Y are now 2.66 to 3.77 Å away), and lies 1.3 Å off the site. At a charge of +6, it has 3 O at 1.70 Å, where O had 4 Y at 2.25 to 2.33 Å (of which 4 Y are now 3.11 to 4.56 Å away), and lies 2.4 Å off the site, and one Y atom has moved 1.4 Å away from the defect's site.", "The defect's own relaxation in HSE06 gained 0.07 eV at +6, 0.08 eV at +5, 0.04 eV at +4, 0.02 eV at +3, 0.03 eV at +2, 0.01 eV at +1, 0.00 eV at 0, 0.02 eV at −1 and 0.02 eV at −2. With self-interaction taken out, the study in r²SCAN traps a hole 1.96 eV from the valence-band top, at a charge of +1. Methods can differ by half an eV or more on such a carrier, even on one structure.", "The following capture's numbers are only for information, and aren't settled, since one of its two states isn't counted as stable. At a charge of +2 the defect can capture an electron from the conduction-band bottom, which frees 3.60 eV. Of that relaxation, 0.35 eV is the correction for the cell's size, mostly for the ions' polarisation beyond it. The motion and its forces are only those within the cell. By the forces that set off that motion, the phonons' mean energy is 58 meV, and so the Huang–Rhys factor is 35. That makes the band 0.81 eV wide at half its height in the cold, and 0.90 eV at 300 K. The two states' parabolas cross 0.30 eV up, which is the classical barrier to capture without light. Any error in HSE06's gap passes into these energies. This capture is at the level (+2/+1), 2.05 eV above the valence-band top and 3.60 eV below the conduction-band bottom. That isn't among the levels above, since the state at a charge of +1 misses being stable by 0.12 eV where it comes nearest. In that state, with one unpaired electron and 77% of the atoms' spin on one Se and one O, it has 1 O at 2.37 Å and 3 Y at 2.57 to 2.73 Å, where O had 4 Y at 2.25 to 2.33 Å (of which 1 Y is now 3.20 Å away), and lies 0.9 Å off the site.", "At a charge of +6 the correction for the cell's size is 4.3 eV. It takes the charge as a point, and hasn't been tested here at so high a charge, so what rests on that state is less sure than usual.", "In the study in r²SCAN, the last hole at a charge of +6 is bound hardly more deeply, if at all, than one that traps itself in the perfect crystal, which gains 0.51 eV with its self-interaction avoided. So it may belong or pass to the host, and that charge may not be stable. HSE06 often makes so wide a gap too narrow, by a few tenths of an eV or, in the widest, by over 2 eV, so levels may lie further from one edge or both than is given, and one just inside the true gap may be missed.", "At a charge of +4 and +6 it has moved so far that it is really an interstitial beside a vacancy."], "on DD-RSH-CAM": ["Our DFT code then relaxed the perfect cell and ten of the defect's structures in DD-RSH-CAM, on the same lattice. The perfect cell's atoms moved by up to 0.01 Å, which gained 0.03 eV, and the defect's structures were given the same moves beforehand. The valence-band top and the gap of 7.08 eV are DD-RSH-CAM's by our DFT code for the crystal's own cell, whose atoms were relaxed likewise, but on a k-mesh and with its symmetry kept. That hardly changed the gap. DD-RSH-CAM's share of exact exchange falls from 100% at short range to 27% at long range, which is the inverse of the crystal's electronic permittivity, and is half way between at 0.3 Å.", "The study in r²SCAN has these doubts. At a charge of −1, but for the move of the conduction-band bottom to HSE06's, electrons are bound hardly more deeply than in the perfect crystal, if at all, and may lie on the host. So that charge isn't counted. By this method a hole also traps itself in the perfect crystal, by 0.51 eV, so no more than the rest of its depth binds it to the defect. Whether a charge more negative than 0 is stable isn't known, since that turns on an energy that this method can't give. The hybrid started only from its structures, so a level beside a charge of −1 isn't settled here either.", "At each structure's end our DFT code searched for a lower electronic state, with the net spin free. The atoms were held in that search, so it can miss a state that is lower only once they have moved. For the states that count it found none more than 0.03 eV lower.", "With r²SCAN, VASP also relaxed the states that are stable or nearly so in a larger supercell, of 160 atoms whose images lie 15.0 Å apart, and corrected them likewise. That changed their energies by −0.22 eV at +6, +0.08 eV at +5, +0.14 eV at +4, +0.12 eV at +3, +0.01 eV at +2, −0.05 eV at +1, −0.05 eV at 0, −0.01 eV at −1 and +0.08 eV at −2. DD-RSH-CAM wasn't run in that cell, and its energies at those charges are given the same changes. A still larger cell might move a level by up to as much again, either way. Any other charge takes the change of the nearest one that was repeated without a trapped carrier. Where its own hole is spread and not trapped, that state takes the change of the one without it.", "As the Fermi level rises through the gap, the defect's charge seems to go from +6 to +4, then +2, then 0, then −1, then −2. (+6/+4) lies 1.73 eV above the valence-band top and 5.35 eV below the conduction-band bottom. It takes more than one electron at once (negative U), and there the charge +3 lies 0.86 eV higher. (+2/0) lies 2.95 eV above the valence-band top and 4.13 eV below the conduction-band bottom. It takes more than one electron at once (negative U), and there the charge +1 lies 0.13 eV higher. (0/−1) isn't settled, and came out 6.23 eV above the valence-band top and 0.85 eV below the conduction-band bottom. (−1/−2) isn't settled, and came out 6.84 eV above the valence-band top and 0.24 eV below the conduction-band bottom.", "Counting from the valence-band top, the study from r²SCAN's energies, in HSE06's gap of 5.7 eV, has (+6/+4) at 0.51 eV; (+4/+2) at 1.16 eV; (+2/+1) at 1.80 eV; (+1/0) at 1.96 eV; (0/−1) at 5.14 eV. That puts (+6/+4) 5.15 eV, (+4/+2) 4.50 eV, (+2/+1) 3.86 eV, (+1/0) 3.69 eV and (0/−1) 0.51 eV below HSE06's conduction-band bottom. That study's energy at a charge of +1 isn't plain r²SCAN's, whose self-interaction tends to spread a carrier. The trapped hole's energy is taken from its orbital, as calculated in the same structure without that carrier. Not all of that study's levels are settled.", "The defect's own relaxation in DD-RSH-CAM gained 0.27 eV at +6, 0.25 eV at +5, 0.14 eV at +4, 0.07 eV at +3, 0.10 eV at +2, 0.04 eV at +1, 0.01 eV at 0, 0.03 eV at −1 and 0.04 eV at −2. With self-interaction taken out, the study in r²SCAN traps a hole 1.96 eV from the valence-band top, at a charge of +1. Methods can differ by half an eV or more on such a carrier, even on one structure.", "The following capture's numbers are only for information, and aren't settled, since one of its two states isn't counted as stable. At a charge of +2 the defect can capture an electron from the conduction-band bottom, which frees 4.00 eV. The atoms then move, by 5.0 amu^½ Å in mass-weighted distance, and give 2.12 eV to phonons, so the emission peaks at 1.88 eV. Of that relaxation, 0.35 eV is the correction for the cell's size, mostly for the ions' polarisation beyond it. The motion and its forces are only those within the cell. By the forces that set off that motion, the phonons' mean energy is 58 meV, and so the Huang–Rhys factor is 36. That makes the band 0.83 eV wide at half its height in the cold, and 0.92 eV at 300 K. The two states' parabolas cross 0.42 eV up, which is the classical barrier to capture without light. Any error in DD-RSH-CAM's gap passes into these energies. This capture is at the level (+2/+1), 3.08 eV above the valence-band top and 4.00 eV below the conduction-band bottom. That isn't among the levels above, since the state at a charge of +1 misses being stable by 0.13 eV where it comes nearest.", "That near the conduction-band bottom, and at so high a charge, (−1/−2) may not lie in the gap at all, given the error of the correction for the cell's size. At a charge of +6 the correction for the cell's size is 4.4 eV. It takes the charge as a point, and hasn't been tested here at so high a charge, so what rests on that state is less sure than usual.", "In the study in r²SCAN, the last hole at a charge of +6 is bound hardly more deeply, if at all, than one that traps itself in the perfect crystal, which gains 0.51 eV with its self-interaction avoided. So it may belong or pass to the host, and that charge may not be stable. In our tests on oxides of Zn, Cd or main-group metals, DD-RSH-CAM's gap was usually wider than the measured one, in nine of them by 0.7 eV on average. So this gap may be too wide, and levels may lie nearer one edge or both than is given.", "At a charge of +4 it has moved so far that it is really an interstitial beside a vacancy."]}, "run_times": ["HSE06 single point, with a search for lower states, in our DFT code, 2 runs (80 atoms): 388 to 1,091 s each on 8 vCPUs (AMD EPYC, Intel Xeon).", "HSE06 relaxation, with a search for lower states, in our DFT code, 11 runs (80 atoms): 232 to 6,764 s each on 8 vCPUs (AMD EPYC, Intel Xeon).", "HSE06 band edges of the host in our DFT code (40 atoms): 54 s on 16 vCPUs (AMD EPYC).", "HSE06 relaxation of the host's own cell in our DFT code (40 atoms): 318 s on 8 vCPUs (Intel Xeon).", "HSE06 band edges of the host in our DFT code (40 atoms): 151 s on 8 vCPUs (Intel Xeon).", "DD-RSH-CAM single point, with a search for lower states, in our DFT code, 2 runs (80 atoms): 528 to 836 s each on 8 vCPUs (AMD EPYC).", "DD-RSH-CAM relaxation, with a search for lower states, in our DFT code, 11 runs (80 atoms): 414 to 5,842 s each on 8 vCPUs (AMD EPYC, Intel Xeon).", "DD-RSH-CAM band edges of the host in our DFT code (40 atoms): 93 s on 16 vCPUs (AMD EPYC).", "DD-RSH-CAM relaxation of the host's own cell in our DFT code (40 atoms): 278 s on 8 vCPUs (AMD EPYC).", "DD-RSH-CAM band edges of the host in our DFT code (40 atoms): 675 s on 8 vCPUs (Intel Xeon).", "HSE06 single point of a reference in our DFT code, 2 runs (2 to 3 atoms): 10 to 26 s each on 8 vCPUs (AMD EPYC).", "r²SCAN single point, with a search for lower states, in our DFT code, 7 runs (80 atoms): 47 to 265 s each on 8 vCPUs (AMD EPYC, Intel Xeon).", "r²SCAN single point of a reference in our DFT code, 2 runs (2 to 3 atoms): 4 to 9 s each on 8 vCPUs (AMD EPYC).", "G₀W₀ of the host in our DFT code (40 atoms): 73 s on 16 vCPUs (Intel Xeon).", "G₀W₀ of a doped supercell in our DFT code, 3 runs (80 atoms): 139 to 149 s each on 16 vCPUs (Intel Xeon)."]}